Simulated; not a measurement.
{"step": "CH3N(C)CH2CNCH3* + O* → CH3N(C)CH2CNCH2* + OH*", "face": "Ni(111)", "about": "Part of a network of reactions for the thermal atomic layer deposition of Ni on itself. The slab was cut from the crystal at rev-vdW-DF2's lattice (a = 3.497 Å), and is 6.1 Å thick, with its lowest 50% of atoms held. It's a magnet in rev-vdW-DF2, with up to 0.7 μB on an atom, and the learned potentials that proposed its structures take no spin. In rev-vdW-DF2's tests of this slab with Cl, CO and an adatom, a finer k-mesh than the energies' moved an energy of adsorption by up to 0.01 eV (0.8%), a wider cell (where the site was the same) by 0.007 eV (0.4%), and more held layers by 0.01 eV (0.6%), where the percentages are of those energies' mean size. r²SCAN+rVV10 makes the clean slab a stronger magnet than rev-vdW-DF2 does (0.81 μB an atom against 0.65), and can stand apart on it: counted from CH₄ and H₂, it puts a C atom 0.48 eV higher, against at most 0.13 on the pure metals without spin.", "method": "Plane-wave PAW DFT in our DFT code. rev-vdW-DF2 made the structures and vibrations, from starts that learned potentials proposed, and r²SCAN+rVV10, optB88-vdW and RPBE are single points on those structures. optB88-vdW is close kin to rev-vdW-DF2, so their agreement shows little, and RPBE has no dispersion, so it binds large fragments too weakly. A star marks what is adsorbed. Each fragment is alone in its cell on a clean face, where a film that grows is crowded and rough. Energies are electronic, with no zero-point energy unless they say so. The slab is Ni64, with its lowest 32 atoms held, in a cell of 0.85 nm² by 22.5 Å, with a dipole correction. Its k-mesh is 2×2 shifted for structures and 3×3 shifted for energies, which are extrapolated from a Gaussian smearing of 0.2 eV. Each energy had a search for lower electronic states. rev-vdW-DF2's also tested for a magnet, and the other methods have spin only where it found one. Wavenumbers are with the slab held still, so by the reduced mass the stretch of a bond to one of its atoms is too low, by up to about half where that atom is much the lighter. Reactants and products are each at their lowest found, and apart, from runs that aren't among those timed here. Atoms count as bonded within 1.22 times the sum of their covalent radii plus 0.1 Å, and hollows of different stacking aren't told apart.", "search": "The learned potential PET-MAD began 18 scans and 40 guesses with the bonds half made, and refined the lowest, which it also tried at 24 other places. Another learned potential climbed from 32 copies of the lowest tops. DFT tried 3 of the lowest paths, and a lower one may exist. Moves between sites and conformers are taken to be faster than the step. One calculator jumped between all these structures, which is the likely cause of any warning on its trajectory's energy.", "known_errors": ["Against 15 barriers of small molecules on Ru, Rh, Ir and NiAl, derived from measurements (three are those of functionals that match molecular beams, one of them RPBE), the mean absolute error was 0.41 eV (46% of the mean size) in rev-vdW-DF2, 0.50 (55%) in r²SCAN+rVV10, 0.35 (39%) in optB88-vdW and 0.16 (18%) in RPBE. On average rev-vdW-DF2 put the 7 from the gas 0.56 eV (77%) too low, the 5 splittings on the surface 0.29 eV (31%) too low and the 3 recombinations 0.28 eV (22%) too high. In rev-vdW-DF2, 29 differences between them of over 0.2 eV (0.87 on average) were 58% off, and 86% had the right sign. So rev-vdW-DF2 missed our pass mark (0.2 eV and 25%, with differences under 50% off and 85% right in sign). RPBE met it. Trends between faces are barely tested. No measured case had a halogen, a precursor or a large ligand, or was on Mo or a silicide.", "A random 162 steps were searched again on PET-MAD alone, about three times as hard and from another seed. In rev-vdW-DF2 its top was over 0.1 eV lower (about 14% of a typical barrier) in 24, and that much higher in 11. Only 10 of the lower ones were converged saddles that lead to the products, and those were at most 0.5 eV lower.", "As a test of the program alone, VASP made r²SCAN+rVV10 single points on the same structures for 1099 steps of smaller fragments without spin. Its barriers differed from our DFT code's by a mean 0.004 eV (0.6% of their mean size), and by at most 0.03."], "outcome": "The top is a saddle that was converged on DFT's forces, with a negative curvature along its mode. DFT relaxations from its two sides gave the structures before and after it. Those could stop at 0.05 eV/Å, so either may be a shelf and no true minimum.", "top_above_the_reactants_eV": {"rev-vdW-DF2": 1.19, "r²SCAN+rVV10": 1.1, "optB88-vdW": 1.21, "RPBE": 1.28, "range": "0.18 eV, 15% of their mean size (0.11 eV without RPBE)"}, "reaction_energy_eV": {"rev-vdW-DF2": 0.65, "r²SCAN+rVV10": 0.55, "optB88-vdW": 0.69, "RPBE": 0.81, "range": "0.26 eV, 39% of their mean size (0.14 eV without RPBE)", "signs": "agree"}, "rates": {"about": "By transition-state theory, at kT/h over the highest in free energy of the top and the two sides, with no tunnelling, diffusion or count of equivalent paths. Where two fragments meet, a constant is per site, and is to be multiplied by both coverages. The adsorbate's atoms vibrate harmonically on a rigid slab, with imaginary modes and those under 50 cm⁻¹ raised to that, which understates the entropy of what is loosely bound.", "°C": [200, 300, 400], "forward": {"rev-vdW-DF2_zero_point_change_to_the_top_eV": -0.16, "rev-vdW-DF2_prefactor_over_the_top_at_300_°C_per_s": "3.4e+12", "log10_rate_constant_per_s": {"rev-vdW-DF2": [1.5, 3.5, 4.9], "r²SCAN+rVV10": [2.5, 4.3, 5.5], "optB88-vdW": [1.3, 3.3, 4.7], "RPBE": [0.6, 2.7, 4.2], "range": [1.9, 1.6, 1.3], "range_without_RPBE": [1.2, 1.0, 0.8]}}, "backward": {"rev-vdW-DF2_zero_point_change_to_the_top_eV": -0.09, "rev-vdW-DF2_prefactor_over_the_top_at_300_°C_per_s": "4.6e+12", "log10_rate_constant_per_s": {"rev-vdW-DF2": [8.0, 8.8, 9.4], "r²SCAN+rVV10": [7.8, 8.7, 9.3], "optB88-vdW": [8.1, 8.9, 9.5], "RPBE": [8.7, 9.4, 9.8], "range": [0.9, 0.7, 0.5], "range_without_RPBE": [0.3, 0.2, 0.2]}}}, "in_rev-vdW-DF2": {"apart": {"CH3N(C)CH2CNCH3*": "C to 3 Ni; C to 2 Ni; N to 2 Ni", "O*": "O to 3 Ni", "CH3N(C)CH2CNCH2*": "C to 3 Ni; C to 2 Ni; N to 2 Ni; C to 1 Ni", "OH*": "O to 3 Ni"}, "along_the_path": {"before": {"eV_against_the_top_on_the_structures_mesh": -1.18, "parting_C12–H13_Å": 1.1, "forming_H13–O16_Å": 2.24, "bonded": "C to 3 Ni; C to 2 Ni; N to 2 Ni; O to 3 Ni"}, "top": {"eV_against_the_top_on_the_structures_mesh": 0.0, "parting_C12–H13_Å": 1.6, "forming_H13–O16_Å": 1.11, "bonded": "C to 3 Ni; C to 2 Ni; N to 2 Ni; O to 3 Ni"}, "after": {"eV_against_the_top_on_the_structures_mesh": -0.26, "parting_C12–H13_Å": 3.46, "forming_H13–O16_Å": 0.97, "bonded": "C to 3 Ni; C to 2 Ni; N to 1 Ni; O to 3 Ni"}}, "at_the_top": {"bonds_to_the_slab_Å": {"C1–Ni(s)": [1.83, 1.87, 1.89], "C10–Ni(s)": [1.89, 2.01], "N11–Ni(s)": [1.95, 2.15], "O16–Ni(s)": [1.9, 1.94, 2.02]}, "own_bonds_Å": {"C1–N2": 1.34, "N2–C3": 1.46, "N2–C7": 1.47, "C7–C10": 1.52, "C10–N11": 1.37, "N11–C12": 1.38}, "bader_charge_e": -1.36, "bader_charges_e": {"C1": 0.11, "N2": -1.1, "C3": 0.34, "C7": 0.34, "C10": 0.18, "N11": -1.13, "C12": 0.25, "O16": -1.03}, "work_function_eV": {"clean": 5.33, "with_it": 3.8}, "d_band_centre_of_the_bonded_atoms_when_clean_eV": -1.46, "moment_of_the_cell_μB": {"clean": 41.45, "with_it": 38.92}, "largest_move_of_a_slab_atom_Å": 0.16, "wavenumbers_cm-1": "797i 49 109 133 144 191 219 236 252 300 309 337 369 380 411 420 476 517 588 624 658 891 913 949 969 1045 1071 1083 1092 1151 1161 1199 1247 1275 1369 1393 1417 1422 1427 1460 1481 2852 2901 2918 2974 2987 3044 3089", "structure_Å": "C1 0.00 0.00 1.23; N2 0.36 -0.33 2.48; C3 0.01 0.51 3.62; H4 -0.75 0.02 4.25; H5 -0.38 1.46 3.25; H6 0.91 0.70 4.24; C7 1.01 -1.61 2.74; H8 0.24 -2.33 3.10; H9 1.73 -1.47 3.57; C10 1.73 -2.20 1.54; N11 2.45 -3.36 1.71; C12 2.38 -4.24 2.77; H13 1.54 -5.43 2.13; H14 3.28 -4.85 2.90; H15 1.89 -3.88 3.69; O16 1.17 -6.12 1.34; Ni(s) -0.12 -1.31 -0.04; Ni(s) -1.27 0.83 0.14; Ni(s) 1.17 0.90 0.05; Ni(s) 1.10 -3.37 0.04; Ni(s) 2.40 -1.25 0.06; Ni(s) 3.62 -3.42 0.15; Ni(s) 1.16 -7.73 0.12; Ni(s) -0.13 -5.52 0.08; Ni(s) 2.44 -5.61 -0.04"}}, "run_times": ["a search for a fragment's poses with the learned potential PET-MAD (79 atoms): 803 s on 16 vCPUs (Intel Xeon).", "a search for a step's saddles with the learned potential PET-MAD (80 atoms): 960 s on 16 vCPUs (Intel Xeon).", "rev-vdW-DF2 search for a saddle and its ends in our DFT code, with the learned potential PET-MAD choosing the steps (80 atoms): 1,283 s on 16 vCPUs (AMD EPYC).", "rev-vdW-DF2 relaxation of a slab in our DFT code (64 atoms): 78 s on 16 vCPUs (AMD EPYC).", "rev-vdW-DF2 single point on a slab in our DFT code, with a search for lower electronic states, 3 runs (64 to 80 atoms): 145 to 168 s each on 16 vCPUs (AMD EPYC, Intel Xeon).", "r²SCAN+rVV10 single point on a slab in our DFT code, with a search for lower electronic states, 2 runs (64 to 80 atoms): 550 to 584 s each on 16 vCPUs (AMD EPYC, Intel Xeon).", "optB88-vdW single point on a slab in our DFT code, with a search for lower electronic states, 2 runs (64 to 80 atoms): 158 to 414 s each on 16 vCPUs (AMD EPYC, Intel Xeon).", "RPBE single point on a slab in our DFT code, with a search for lower electronic states, 2 runs (64 to 80 atoms): 261 to 316 s each on 16 vCPUs (Intel Xeon).", "searches for saddles and their ends with a learned potential, and not DFT (80 atoms): 21 s on one shared H100.", "rev-vdW-DF2 force constants of an adsorbate by finite differences in our DFT code, 3 runs (80 atoms): 764 to 1,539 s each on 16 vCPUs (AMD EPYC, Intel Xeon)."]}